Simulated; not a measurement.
{"formula": "Cm4TiO4Se4", "space_group": "C2/m", "property": "electric field gradients and quadrupole couplings", "method": {"name": "r²SCAN", "program": "dft", "known_error": "In our tests on 74 crystals, none a known magnet or with a U, 83 quadrupole couplings lay typically 10% from the measured ones, but small ones can be far off, and in four salts with nearly degenerate d orbitals Fe's Mössbauer splittings were mostly 1.6 to 3 times too large."}, "notes": ["The gradients are for atoms at rest. Vzz is the tensor's principal value of largest size. A coupling is the size of eQVzz/h, for the isotope's tabulated quadrupole moment Q (Stone, IAEA, INDC(NDS)-0833, 2021). A site's number counts its element's sites in the structure's order.", "Spin–orbit coupling is left out, which can move the gradients at and beside Cm. In our tests it moved some heavy elements' by next to nothing, and Bi's in Bi₂Se₃ by over half.", "The gradients are those of the magnetic state, whose order, uneven filling of the orbitals or slight distortion can give a site a gradient or an asymmetry that the structure's symmetry forbids. Where it makes a site's atoms differ, the largest is given. An NQR line leaves out the hyperfine field of that order, which would split it.", "The remaining notes are on the crystal's structure and ground state.", "Nearly all the compounds of Cm from which the hull is built are copies of like elements' compounds, so a missing competing phase is likelier than usual.", "r²SCAN can choose the wrong magnetic order, or give one to a crystal that really has none."], "caution": "Some of these results are doubtful; see the notes after them.", "values": {"sites": {"Cm1": {"Vzz_1e21_V_per_m2": null}, "Cm2": {"Vzz_1e21_V_per_m2": null}, "Ti": {"Vzz_1e21_V_per_m2": -12.9, "asymmetry": 0.07, "Vzz_axis": "towards a neighbouring O", "isotope": "49Ti", "quadrupole_coupling_size_MHz": 77.2, "highest_NQR_line_MHz": 16.5}, "O1": {"Vzz_1e21_V_per_m2": -1.1, "asymmetry": 0.56, "isotope": "17O", "quadrupole_coupling_size_MHz": 0.684, "highest_NQR_line_MHz": 0.195}, "O2": {"Vzz_1e21_V_per_m2": 0.78, "asymmetry": 0.42, "isotope": "17O", "quadrupole_coupling_size_MHz": 0.483, "highest_NQR_line_MHz": 0.14}, "Se1": {"Vzz_1e21_V_per_m2": 2.73, "asymmetry": 0.45}, "Se2": {"Vzz_1e21_V_per_m2": -9.8, "asymmetry": 0.42}}}, "structure": {"cell": {"a": 16.139, "b": 3.803, "c": 9.78, "beta": 118.01}, "sites": [["Cm", "4i", 0.2241, 0, 0.3221], ["Cm", "4i", 0.4756, 0, 0.6681], ["Ti", "2a", 0, 0, 0], ["O", "4i", 0.0517, 0, 0.2188], ["O", "4i", 0.3171, 0, 0.5897], ["Se", "4i", 0.1159, 0, 0.6313], ["Se", "4i", 0.3818, 0, 0.9847]], "relaxed_in": "r²SCAN", "starting_structure": "a guess, made by putting other elements into another crystal's structure, with its cell estimated from like compounds, by learned potentials and a fit to DFT's volumes"}, "ground_state": {"method": "r²SCAN", "program": "dft", "energy_above_hull_meV_per_atom": 0, "magnetic_order": "antiferromagnetic"}, "notes_on_the_results": {"notes": ["In 10²¹ V/m², Vzz comes out as +22.4 (asymmetry 0.84) at Cm1 and +33.7 (asymmetry 0.12) at Cm2. That isn't given as a value, since the f shell may be partly filled, and this calculation can't be relied on for which of its orbitals are filled.", "Where the asymmetry is near 1, Vzz's sign and axis say little.", "The remaining notes are on the crystal's structure and ground state.", "The ground state's band edges weren't searched for again with spin–orbit coupling, so its gap with that may be too wide.", "At its size, the gap in r²SCAN is typically 20 to 40% too narrow, by our tests, and can be under half the real one."]}, "run_times": {"this_property": ["r²SCAN single point with electric field gradients (26 atoms, 80 k-points, spin-polarised): 69 s on 16 vCPUs (Intel Xeon)."]}}